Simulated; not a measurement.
{"formula": "GdAl3", "space_group": "R-3m", "property": "phonon-limited electrical resistivity", "method": {"name": "Harmonic phonons and their coupling to each spin's electrons by linear response in PBEsol, without spin–orbit coupling, and then the Boltzmann equation with the spins held in the ground state's order, whose result our own script scales to the converged plasma energies", "program": "dft", "known_error": "It leaves out magnons and disorder of the spins, and in our tests it gave 0.24 to 0.79 times the measured resistivities of seven magnets that are ordered at 300 K, and Fe's current a polarisation of 21%, against 77% measured in a film (arXiv:2412.20531), but no crystal in those tests has f electrons among its bands."}, "notes": ["The mesh of phonons stands for a supercell 12 Å wide.", "The resistivity that is given without an axis is the inverse of the conductivity's mean over directions, any mean free path is a mean too, and each plasma energy a root mean square.", "Magnons and disorder of the spins are left out. They add to the resistivity and mix the two spins' currents, the more so the nearer the ordering temperature is, which isn't calculated here. PBEsol treats the f electrons of Gd as ordinary band electrons, which is wrong where they are nearly localised.", "A magnet's phonons are interpolated plainly, with no correction from the mesh for the Fermi surface, which can put λ a fifth or more off.", "These numbers are for spins that are held in order, which can itself make directions differ. If the real crystal orders only below 300 K, or not at all, then at 300 K its current isn't polarised, and any disordered moments may scatter more than the phonons do.", "It's in PBEsol since we don't run r²SCAN's linear response on magnets.", "The remaining notes are on the crystal's structure and ground state.", "r²SCAN can choose the wrong magnetic order in a metal."], "caution": "Some of these results are doubtful; see the notes after them.", "structure": {"cell": {"a": 6.22, "c": 21.08}, "sites": [["Gd", "3a", 0, 0, 0], ["Gd", "6c", 0, 0, 0.2173], ["Al", "9e", 0.5, 0, 0], ["Al", "18h", 0.1451, 0.8549, 0.5566]], "relaxed_in": "r²SCAN", "starting_structure": "a calculated one from the Open Quantum Materials Database"}, "values": {"resistivity_300K_microohm_cm": 21, "principal_resistivity_300K_microohm_cm": [19, 22, 22], "current_weighted_mean_free_path_300K_nm": 11, "size_of_the_currents_spin_polarisation_percent": 0, "carriers_by_spin": {"each": {"plasma_energy_eV": 2.5, "states_at_fermi_level_per_eV_per_atom": 0.16, "electron_phonon_coupling_lambda": 0.23, "transport_electron_phonon_coupling": 0.23}}}, "ground_state": {"method": "r²SCAN", "program": "dft", "energy_above_hull_meV_per_atom": 11, "magnetic_order": "antiferromagnetic"}, "notes_on_the_results": {"notes": ["The values aren't for the structure given, but for the one to which it relaxes again in PBEsol, where its volume is 2.5% smaller. The moments within its atoms' spheres are 2% below the ground state's.", "The two spins conduct alike along every direction, so the current isn't polarised.", "Any mean free path isn't scaled to the converged plasma energies, and its convergence wasn't checked. With an eighth of the points on the mesh for the Fermi surface, the resistivity differs by up to 1%. For any spin that carries much of the current, the full mesh's density of states is within 3% of the converged one. The phonons' own mesh wasn't refined. At q = (0, 0.25, 1.25), q = (0, 0.25, −0.25) and q = (0.5, −0.25, 0.75) in the reciprocal axes of the cell that is given, where a distortion would double the magnetic cell, the phonons are merely interpolated, so an instability there could be missed.", "The remaining notes are on the crystal's structure and ground state.", "The crystal lies 11 meV per atom above another structure of this formula, one from the Materials Project in space group P6_3/mmc."]}, "run_times": {"this_property": ["PBEsol single point (24 atoms, 24 k-points, spin-polarised): 31 s on 4 vCPUs (Intel Xeon).", "PBEsol single point (24 atoms, 200 k-points, spin-polarised): 11 s on 16 vCPUs (AMD EPYC).", "PBEsol relaxation (24 atoms, 100 k-points, spin-polarised, 6 steps): 14 s on 16 vCPUs (AMD EPYC).", "PBEsol DFPT electron–phonon coupling with its ground state and Boltzmann resistivity (24 atoms, 108 k-points, 4-point q-mesh, 2,048-point fine k- and q-mesh, spin-polarised): 5.4 h on 60 vCPUs (Intel Xeon).", "Together these used 324 vCPU-hours."]}}